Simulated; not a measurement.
{"formula": "ZrCr2", "space_group": "Fd-3m", "property": "relaxed structure and ground state", "method": {"name": "rVV10", "program": "VASP 6.6.1", "in_general": "The crystal is relaxed with density functional theory in VASP, a plane-wave PAW code, using rVV10, a nonlocal van der Waals functional, with spin. DFT starts from a learned potential's guess (PET-MAD or PET-OMat) where that lies near the starting structure, and from the starting structure too where the guess goes far. A few collinear magnetic orders are tried wherever a moment survives, and the relaxation keeps the starting symmetry unless such an order lowers it. All this is at 0 K, for perfectly ordered crystals, without zero-point energy, spin–orbit coupling or a Hubbard U. VASP gives the energies, forces and stresses, and our own optimiser moves the atoms and the cell, with the stress corrected for the finite cutoff."}, "structure": {"origin_choice": 2, "cell": {"a": 7.169}, "sites": [["Zr", "8a", 0.125, 0.125, 0.125], ["Cr", "16d", 0.5, 0.5, 0.5]], "relaxed_in": "rVV10", "starting_structure": "a measured one from the Crystallography Open Database", "before_relaxation": {"space_group": "Fd-3m", "origin_choice": 2, "cell": {"a": 7.215}, "sites": [["Zr", "8a", 0.125, 0.125, 0.125], ["Cr", "16d", 0.5, 0.5, 0.5]]}}, "values": {"volume_Å3_per_atom": 15.35, "density_g_per_cm3": 7.04, "formation_energy_eV_per_atom": -0.037, "band_gap_eV": 0.0, "magnetic_order": "none"}, "measured": ["Measured at an unlisted temperature: a = 7.215 Å (Doklady Akademii Nauk SSSR 161, 1378, 1965; COD 1524738). The relaxed volume is 1.9% smaller."], "notes_on_the_results": {"notes": ["Relaxed ZrCr₂: space group Fd-3m, 6 atoms in the primitive cell, 15.35 Å³ per atom, 7.04 g/cm³", "Neighbours: Zr has 12 Cr at 2.97 Å and 4 Zr at 3.10 Å. Cr has 6 Cr at 2.53 Å and 6 Zr at 2.97 Å [icosahedron].", "Formation energy: −0.037 eV per atom, from hcp Zr (space group P6_3/mmc) and antiferromagnetic bcc Cr (space group Im-3m).", "Magnetism: no moments. No lower state came from starting with parallel or opposed spins.", "Band gap (rVV10): none, so it is a metal. The density of states at the Fermi level, averaged over about 0.1 eV, is 0.63 per eV per atom."]}, "run_times": {"this_calculation": ["VASP, rVV10 single point, 16 runs: from 25 s (6 atoms, 8×8×8 k-mesh, light settings) to 5.7 min (12 atoms, 216 k-points, spin-polarised, light settings) on 16 vCPUs, summing to 38 min.", "The learned potential PET-OMat, finite-difference Hessian to precondition DFT's relaxation (6 atoms): 7 s on 4 vCPUs (Intel Xeon).", "VASP, rVV10 relaxation (6 atoms, 6×6×6 k-mesh, 3 steps): 94 s on 16 vCPUs (Intel Xeon).", "VASP, rVV10 single point with band energies (6 atoms, 8×8×8 k-mesh, bands at 68 k-points): 2.1 min on 16 vCPUs (AMD EPYC).", "Together these used 11 vCPU-hours."]}}